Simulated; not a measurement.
{"molecule": "Pd(NH2)(acac)", "what": "How (acetylacetonato)(amido)palladium ionises, takes up an electron and breaks into ions, in the gas", "formula": "C5H9NO2Pd", "ligands": {"NH2": "amido", "acac": "acetylacetonato"}, "about": "Each species is calculated as one molecule in vacuum, in its lowest form found. Molecules are chosen to fill series, and some have never been made.", "series": ["The ions of M(NH2)(acac), in the gas", "The ions of Pd(acac)X, in the gas", "The ions of Pd(NH2)X, in the gas", "Ions by the loss of NH2 from M(NH2)(acac), in the gas", "Ions by the loss of X from Pd(acac)X, in the gas", "Ions by the loss of NH2 from Pd(NH2)X, in the gas", "Ions by the loss of acac from M(NH2)(acac), in the gas", "Ions by the loss of acac from Pd(acac)X, in the gas", "Ions by the loss of X from Pd(NH2)X, in the gas"], "method": {"program": "PySCF 2.15.1, with density fitting. Our own code converges most of its orbitals, by direct minimisation, moves the atoms, and does some of its sums in a faster order.", "structures": "Relaxed in ωB97X-D3(BJ) and def2-TZVP (def2-SVP on C and H past 12 atoms), with core potentials beyond Kr, and with diffuse s and p functions for an anion. Differences of its forces gave the harmonic vibrations. Hirshfeld's charges and spins rest on spherical, spin-restricted Hartree–Fock atoms in their ground configurations, with fractional fillings.", "search": "A neutral's shapes, conformers and spins were searched with the learned potential OrbMol-v2, and then with DFT. Each ion was relaxed in its likely spins, first in def2-SVP, from the neutral's structure, from forms that the potential proposed and, with up to 8 atoms, from stretched and bent ones. It's the lowest form that any start reached, even if its bonds changed. Other isomers weren't searched for, and may lie lower.", "energies": "Differences of single points on those structures, with all electrons and scalar relativity (X2C), in x2c-TZVPPall with diffuse s, p and d functions (on H, x2c-TZVPall with a diffuse s). Each electronic state is the lowest found in ωB97X-D3(BJ), and the other methods start from it. Open shells are unrestricted, and so is a singlet where that was found to lower it. The main method is ωB97M-V, whose VV10 term is added after convergence, and B2GP-PLYP is a double hybrid. Each species has the spin that is lowest in ωB97M-V, unless all three other functionals put another lower. PBE0, and r²SCAN more so, tend to spread a hole or an extra electron too widely, which makes such ions too stable. An anion counts only if it holds its electron, in ωB97M-V and at its own structure, since the energy of one that doesn't depends on the basis.", "shared_terms": "Every method's value includes the same spin–orbit shift, from two-component X2C with Boettger's screening, in a split-valence basis, with 30% exact and 70% non-collinear Slater exchange, whose spin part is scaled where a transition metal's spin would otherwise change. In tests that scaling itself lowered a state by up to 0.14 eV (2% of an ionisation energy), and which states had it isn't recorded. The shift can also miss much of a degenerate level's lowering, which matters most in small radicals of heavy metals. Adiabatic values and thresholds are for 0 K, with the same unscaled zero-point energies. Vertical ones have none. An affinity is positive where the anion lies below the neutral.", "neutrals_whose_search_was_refined_in_PBE0-D3(BJ)_in_dft": ["Pd(NH2)(acac)", "Pd(acac)", "NH2", "acac"]}, "checks_against_measurements": ["On 24 measured vertical ionisation energies of transition metals' compounds (d⁰ and d¹⁰ halides and oxides, metallocenes and two carbonyls), ωB97M-V is off by a mean of 0.22 eV (2.3%), which passes the limit of 5% that was set beforehand, as do its trends. It had no case like this one, so this counts as unchecked.", "On 23 measured adiabatic ionisation energies of transition metals' compounds (small oxides, carbonyls, Cp compounds and three monofluorides), ωB97M-V is off by a mean of 0.22 eV (2.9%), which passes the limit of 5% that was set beforehand, as do its trends. It had no case like this one, so this counts as unchecked.", "On 36 measured adiabatic electron affinities of transition metals' compounds (mostly oxides and carbonyls, with only two halides), ωB97M-V is off by a mean of 0.20 eV (9.8%), which passes the limit of 12% that was set beforehand, as do its trends. It had no case like this one, so this counts as unchecked.", "On 14 measured vertical detachment energies (two thirds of them of metal halides' closed-shell anions), ωB97M-V is off by a mean of 0.13 eV (2.7%), but that is too few to judge. It gave no value for 1 more. Its mean signed error is -2.0%, and its largest is 0.22 eV. Its differences between related molecules are 17% off, and 5 of the 5 that are clearly not zero have the right sign. The other methods' mean errors are PBE0-D3(BJ) 11.1% on 14, r²SCAN-D4 15.0% on 14, B2GP-PLYP-D3(BJ) 5.4% on 14, CCSD(T) 1.2% on 14.", "On 16 measured thresholds of dissociative ionisation (of halomethanes, three hydrides and three carbonyls), ωB97M-V is off by a mean of 0.25 eV (2.1%), which passes the limit of 3% that was set beforehand, as do its trends. It had no case like this one, so this counts as unchecked.", "Vertical affinities and the other thresholds have no check of their own."], "check_of_the_search": "120 of these molecules, of up to 25 atoms, were drawn at random and calculated again from other starts, with twice the search. Of 63 main-group ones, 59 kept their ionisation energies and adiabatic affinity within 0.05 eV (about 0.5% of an ionisation energy), and in 1 a value changed by over 0.2 eV or only one search found the ion. Of 57 with a transition metal, 54 kept their ionisation energies and adiabatic affinity within 0.05 eV (about 0.5% of an ionisation energy), and in none a value changed by over 0.2 eV or only one search found the ion.", "check_in_a_second_code": "Psi4 1.11 repeated ωB97M-V's single points for 56 small molecules drawn at random, from its own first guess and with no search for the electronic state. Of 99 adiabatic ionisation energies and affinities, 88 agree within 0.02 eV (about 0.2% of an ionisation energy, or 1% of an affinity), and 9 differ by over 0.1 eV. In 8 of those Psi4's total energies are the higher, as they would be if it stopped in a higher state. The median difference is 0.3 meV. ", "doubts": ["Some of these results are doubtful; see the notes after them."], "ionisation": {"vertical_ionisation_energy": {"eV": {"ωB97M-V": 8.33, "PBE0-D3(BJ)": 8.05, "r²SCAN-D4": 7.84, "B2GP-PLYP-D3(BJ)": 8.43}, "agreement": "They agree on its sign, and span 0.59 eV (7% of ωB97M-V's).", "of_which_eV": {"spin–orbit": 0.0}}, "adiabatic_ionisation_energy": {"eV": {"ωB97M-V": 7.54, "PBE0-D3(BJ)": 7.32, "r²SCAN-D4": 7.16, "B2GP-PLYP-D3(BJ)": 7.55}, "agreement": "They agree on its sign, and span 0.39 eV (5% of ωB97M-V's).", "of_which_eV": {"zero-point": -0.01, "spin–orbit": 0.0}}, "the_ion's_relaxation_from_the_neutral's_structure_in_ωB97M-V_eV": -0.78, "the_orbital_that_is_emptied_in_ωB97M-V": {"percent_on": {"N 2p": 59, "Pd 4d": 27, "O 2p": 6}, "rms_radius_Å": 1.6, "without_that_electron_it_is_a": "doublet"}}, "attachment": {"vertical_electron_affinity": {"eV": {"ωB97M-V": 0.92, "PBE0-D3(BJ)": 0.9, "r²SCAN-D4": 0.9, "B2GP-PLYP-D3(BJ)": 1.0}, "agreement": "They agree on its sign, and span 0.10 eV (11% of ωB97M-V's).", "of_which_eV": {"spin–orbit": -0.01}}, "adiabatic_electron_affinity": {"eV": {"ωB97M-V": 1.62, "PBE0-D3(BJ)": 1.46, "r²SCAN-D4": 1.35, "B2GP-PLYP-D3(BJ)": 1.51}, "agreement": "They agree on its sign, and span 0.27 eV (17% of ωB97M-V's).", "of_which_eV": {"zero-point": 0.11, "spin–orbit": 0.0}}, "anion's_vertical_detachment_energy": {"eV": {"ωB97M-V": 2.23, "PBE0-D3(BJ)": 2.08, "r²SCAN-D4": 1.93, "B2GP-PLYP-D3(BJ)": 2.46}, "agreement": "They agree on its sign, and span 0.53 eV (24% of ωB97M-V's).", "of_which_eV": {"spin–orbit": -0.02}}, "the_ion's_relaxation_from_the_neutral's_structure_in_ωB97M-V_eV": -0.59, "the_extra_electron's_orbital_in_the_relaxed_anion_in_ωB97M-V": {"percent_on": {"Pd 4d": 43, "N 2p": 36, "O 2p": 8, "Pd 5s": 4, "beyond the free atoms' filled and partly filled shells": 6}, "rms_radius_Å": 1.8, "without_that_electron_it_is_a": "singlet"}}, "breaking": {"a_threshold_is": "The least energy that an electron has to bring, for two parts at rest in their lowest forms. An ion can appear later than that, since no barrier or rate of breaking is calculated, and attachment happens only at the molecule's resonances, which aren't calculated either. A negative threshold means that the step gives out energy. To break a bond into neutrals or an ion pair, an electron usually has to excite the molecule first, which can take several eV more than the energy given. Only the breaks that are listed were calculated, and another, such as one within a ligand or the loss of H2 or HX, may need less.", "breaks": [{"parts": [{"species": "Pd(acac)", "name": "(acetylacetonato)palladium", "spins": {"Pd(acac)": "doublet", "Pd(acac)⁺": "singlet", "Pd(acac)⁻": "singlet"}, "in_ωB97M-V_eV": {"adiabatic ionisation energy": 7.66, "adiabatic electron affinity": 0.83}}, {"species": "NH2", "name": "amino radical", "spins": {"NH2": "doublet", "NH2⁺": "triplet", "NH2⁻": "singlet"}, "in_ωB97M-V_eV": {"adiabatic ionisation energy": 11.11, "adiabatic electron affinity": 0.67}}], "thresholds": [{"bond dissociation energy at 0 K": "Pd(NH2)(acac) → Pd(acac) + NH2", "eV": {"ωB97M-V": 2.06, "PBE0-D3(BJ)": 2.15, "r²SCAN-D4": 2.35, "B2GP-PLYP-D3(BJ)": 2.2}, "agreement": "They agree on its sign, and span 0.29 eV (14% of ωB97M-V's).", "of_which_eV": {"zero-point": -0.21, "spin–orbit": 0.01}}, {"dissociative ionisation": "e⁻ + Pd(NH2)(acac) → Pd(acac)⁺ + NH2 + 2 e⁻", "eV": {"ωB97M-V": 9.72, "PBE0-D3(BJ)": 9.61, "r²SCAN-D4": 9.58, "B2GP-PLYP-D3(BJ)": 9.72}, "agreement": "They agree on its sign, and span 0.14 eV (1% of ωB97M-V's).", "of_which_eV": {"zero-point": -0.19, "spin–orbit": 0.0}, "dissociation_energy_of_Pd(NH2)(acac)⁺_into_these_in_ωB97M-V_eV": 2.18}, {"dissociative ionisation": "e⁻ + Pd(NH2)(acac) → Pd(acac) + NH2⁺ + 2 e⁻", "eV": {"ωB97M-V": 13.17, "PBE0-D3(BJ)": 13.24, "r²SCAN-D4": 13.43, "B2GP-PLYP-D3(BJ)": 13.28}, "agreement": "They agree on its sign, and span 0.26 eV (2% of ωB97M-V's).", "of_which_eV": {"zero-point": -0.27, "spin–orbit": 0.01}, "dissociation_energy_of_Pd(NH2)(acac)⁺_into_these_in_ωB97M-V_eV": 5.63}, {"dissociative attachment": "e⁻ + Pd(NH2)(acac) → Pd(acac)⁻ + NH2", "eV": {"ωB97M-V": 1.24, "PBE0-D3(BJ)": 1.46, "r²SCAN-D4": 1.74, "B2GP-PLYP-D3(BJ)": 1.27}, "agreement": "They agree on its sign, and span 0.50 eV (40% of ωB97M-V's).", "of_which_eV": {"zero-point": -0.27, "spin–orbit": 0.03}, "dissociation_energy_of_Pd(NH2)(acac)⁻_into_these_in_ωB97M-V_eV": 2.86}, {"dissociative attachment": "e⁻ + Pd(NH2)(acac) → Pd(acac) + NH2⁻", "eV": {"ωB97M-V": 1.39, "PBE0-D3(BJ)": 1.6, "r²SCAN-D4": 1.82, "B2GP-PLYP-D3(BJ)": 1.56}, "agreement": "They agree on its sign, and span 0.43 eV (31% of ωB97M-V's).", "of_which_eV": {"zero-point": -0.22, "spin–orbit": 0.01}, "dissociation_energy_of_Pd(NH2)(acac)⁻_into_these_in_ωB97M-V_eV": 3.02}, {"ion pair": "e⁻ + Pd(NH2)(acac) → Pd(acac)⁺ + NH2⁻ + e⁻", "eV": {"ωB97M-V": 9.05, "PBE0-D3(BJ)": 9.07, "r²SCAN-D4": 9.05, "B2GP-PLYP-D3(BJ)": 9.08}, "agreement": "They agree on its sign, and span 0.03 eV (0% of ωB97M-V's).", "of_which_eV": {"zero-point": -0.2, "spin–orbit": 0.0}}]}, {"parts": [{"species": "Pd(NH2)", "name": "amidopalladium", "spins": {"Pd(NH2)": "doublet", "Pd(NH2)⁺": "triplet", "Pd(NH2)⁻": "singlet"}, "in_ωB97M-V_eV": {"adiabatic ionisation energy": 7.75, "adiabatic electron affinity": 1.01}}, {"species": "acac", "name": "the neutral radical of the acetylacetonato ligand", "spins": {"acac": "doublet", "acac⁺": "singlet", "acac⁻": "singlet"}, "in_ωB97M-V_eV": {"adiabatic ionisation energy, to acac⁺ (rearranged)": 8.28, "adiabatic electron affinity": 2.71}, "notes": ["acac⁺ has 1 new O–C contact at a bonding distance (1.54 Å).", "In the search's def2-SVP, the lowest form with the neutral's bonds is a triplet 1.3 eV higher, which may not be a minimum."]}], "thresholds": [{"bond dissociation energy at 0 K": "Pd(NH2)(acac) → Pd(NH2) + acac", "eV": {"ωB97M-V": 2.76, "PBE0-D3(BJ)": 2.88, "r²SCAN-D4": 3.2, "B2GP-PLYP-D3(BJ)": 3.1}, "agreement": "They agree on its sign, and span 0.44 eV (16% of ωB97M-V's).", "of_which_eV": {"zero-point": -0.17, "spin–orbit": 0.0}}, {"dissociative ionisation": "e⁻ + Pd(NH2)(acac) → Pd(NH2)⁺ + acac + 2 e⁻", "eV": {"ωB97M-V": 10.51, "PBE0-D3(BJ)": 10.62, "r²SCAN-D4": 11.01, "B2GP-PLYP-D3(BJ)": 10.9}, "agreement": "They agree on its sign, and span 0.50 eV (5% of ωB97M-V's).", "of_which_eV": {"zero-point": -0.17, "spin–orbit": 0.0}, "dissociation_energy_of_Pd(NH2)(acac)⁺_into_these_in_ωB97M-V_eV": 2.97}, {"dissociative ionisation": "e⁻ + Pd(NH2)(acac) → Pd(NH2) + acac⁺ (rearranged) + 2 e⁻", "eV": {"ωB97M-V": 11.04, "PBE0-D3(BJ)": 11.25, "r²SCAN-D4": 11.62, "B2GP-PLYP-D3(BJ)": 11.42}, "agreement": "They agree on its sign, and span 0.58 eV (5% of ωB97M-V's).", "of_which_eV": {"zero-point": -0.14, "spin–orbit": 0.0}, "dissociation_energy_of_Pd(NH2)(acac)⁺_into_these_in_ωB97M-V_eV": 3.5}, {"dissociative attachment": "e⁻ + Pd(NH2)(acac) → Pd(NH2)⁻ + acac", "eV": {"ωB97M-V": 1.75, "PBE0-D3(BJ)": 1.8, "r²SCAN-D4": 1.96, "B2GP-PLYP-D3(BJ)": 1.68}, "agreement": "They agree on its sign, and span 0.28 eV (16% of ωB97M-V's).", "of_which_eV": {"zero-point": -0.18, "spin–orbit": 0.01}, "dissociation_energy_of_Pd(NH2)(acac)⁻_into_these_in_ωB97M-V_eV": 3.37}, {"dissociative attachment": "e⁻ + Pd(NH2)(acac) → Pd(NH2) + acac⁻", "eV": {"ωB97M-V": 0.05, "PBE0-D3(BJ)": 0.2, "r²SCAN-D4": 0.49, "B2GP-PLYP-D3(BJ)": 0.29}, "agreement": "They leave its sign open, as one is within 0.05 eV of zero, and span 0.44 eV.", "of_which_eV": {"zero-point": -0.16, "spin–orbit": 0.0}, "dissociation_energy_of_Pd(NH2)(acac)⁻_into_these_in_ωB97M-V_eV": 1.67}, {"ion pair": "e⁻ + Pd(NH2)(acac) → Pd(NH2)⁺ + acac⁻ + e⁻", "eV": {"ωB97M-V": 7.8, "PBE0-D3(BJ)": 7.93, "r²SCAN-D4": 8.3, "B2GP-PLYP-D3(BJ)": 8.09}, "agreement": "They agree on its sign, and span 0.50 eV (6% of ωB97M-V's).", "of_which_eV": {"zero-point": -0.17, "spin–orbit": 0.0}}]}], "notes": ["In ωB97M-V the lowest dissociative ionisation here is e⁻ + Pd(NH2)(acac) → Pd(acac)⁺ + NH2 + 2 e⁻, at 9.72 eV. It's the lowest in the other methods too.", "In ωB97M-V the lowest dissociative attachment here is e⁻ + Pd(NH2)(acac) → Pd(NH2) + acac⁻, at 0.05 eV. It's the lowest in the other methods too."]}, "structures": [{"species": "Pd(NH2)(acac)", "spin": "singlet", "in_ωB97X-D3(BJ)": {"parts": [{"part": "Pd", "count": 1, "Hirshfeld_charge_e": 0.62}, {"part": "NH2", "count": 1, "distances_Å": {"Pd–N": 1.904}, "Hirshfeld_charge_e": -0.26}, {"part": "acac", "count": 1, "distances_Å": {"Pd–O": [1.987, 2.04]}, "Hirshfeld_charge_e": -0.37}], "angles_degrees": {"N–Pd–O": [99, 167], "O–Pd–O": [94]}, "zero_point_energy_eV": 3.801, "atoms_Å": "Pd 0.000 0.000 0.000; N -1.071 -1.149 1.076; H -0.594 -1.558 1.876; H -1.909 -0.719 1.462; C 1.375 3.293 2.314; C 1.177 2.394 1.115; O 0.450 1.373 1.365; C 1.776 2.737 -0.104; C 1.691 2.009 -1.312; C 2.405 2.531 -2.537; O 1.056 0.928 -1.478; H 2.000 4.165 2.085; H 0.391 3.631 2.674; H 1.839 2.712 3.126; H 2.364 3.655 -0.120; H 1.669 2.688 -3.339; H 2.943 3.469 -2.345; H 3.115 1.767 -2.889"}}, {"species": "Pd(NH2)(acac)⁺", "spin": "doublet", "⟨S²⟩_in_ωB97M-V": 0.76, "spins_relaxed": ["doublet", "quartet"], "starts_relaxed": {"by the learned potential": 52, "by DFT": 4}, "in_ωB97X-D3(BJ)": {"parts": [{"part": "Pd", "count": 1, "Hirshfeld_charge_e": 0.8, "Hirshfeld_spin": 0.19}, {"part": "NH2", "count": 1, "distances_Å": {"Pd–N": 1.933}, "Hirshfeld_charge_e": 0.17, "Hirshfeld_spin": 0.8}, {"part": "acac", "count": 1, "distances_Å": {"Pd–O": [1.918, 1.938]}, "Hirshfeld_charge_e": 0.03, "Hirshfeld_spin": 0.01}], "angles_degrees": {"N–Pd–O": [87, 177], "O–Pd–O": [96]}, "zero_point_energy_eV": 3.789, "atoms_Å": "Pd 0.000 0.000 0.000; N -1.031 -0.967 1.319; H -1.523 -1.853 1.199; H -1.135 -0.599 2.265; C 1.119 3.265 2.385; C 1.018 2.387 1.170; O 0.313 1.321 1.383; C 1.643 2.748 -0.025; C 1.618 2.012 -1.221; C 2.330 2.501 -2.445; O 1.002 0.894 -1.369; H 1.722 4.159 2.190; H 0.107 3.564 2.698; H 1.567 2.690 3.209; H 2.200 3.683 -0.029; H 1.600 2.622 -3.260; H 2.846 3.452 -2.268; H 3.057 1.739 -2.766"}}, {"species": "Pd(NH2)(acac)⁻", "spin": "doublet", "⟨S²⟩_in_ωB97M-V": 0.75, "spins_relaxed": ["doublet", "quartet"], "starts_relaxed": {"by the learned potential": 28, "by DFT": 3}, "in_ωB97X-D3(BJ)": {"parts": [{"part": "Pd", "count": 1, "Hirshfeld_charge_e": 0.34, "Hirshfeld_spin": 0.81}, {"part": "NH2", "count": 1, "distances_Å": {"Pd–N": 2.024}, "Hirshfeld_charge_e": -0.56, "Hirshfeld_spin": 0.12}, {"part": "acac", "count": 1, "distances_Å": {"Pd–O": [2.162, 2.329]}, "Hirshfeld_charge_e": -0.78, "Hirshfeld_spin": 0.08}], "angles_degrees": {"N–Pd–O": [112, 165], "O–Pd–O": [83]}, "zero_point_energy_eV": 3.691, "atoms_Å": "Pd 0.000 0.000 0.000; N -1.172 -1.370 0.919; H -0.716 -1.837 1.699; H -2.022 -0.977 1.316; C 1.713 3.630 2.297; C 1.407 2.654 1.159; O 0.692 1.677 1.461; C 1.962 2.953 -0.117; C 1.803 2.189 -1.296; C 2.491 2.698 -2.562; O 1.154 1.124 -1.441; H 2.349 4.473 1.988; H 0.762 4.019 2.695; H 2.209 3.080 3.113; H 2.569 3.858 -0.194; H 1.729 2.858 -3.341; H 3.050 3.632 -2.404; H 3.178 1.920 -2.931"}}], "notes_on_the_results": {"doubts": ["In the reference determinant of B2GP-PLYP-D3(BJ), Pd(NH2)(acac)⁺ at the neutral's structure is a mixture of spins (⟨S²⟩ is 0.97, against 0.75 for a pure doublet), which makes B2GP-PLYP-D3(BJ) less sure.", "In the reference determinant of B2GP-PLYP-D3(BJ), Pd(NH2)(acac) at the anion's structure is a mixture of spins (⟨S²⟩ is 0.71, against 0.00 for a pure singlet), which makes B2GP-PLYP-D3(BJ) less sure."]}, "run_times": ["ωB97X-D3(BJ) relaxations of a neutral species, with its vibrations, and its single points in four functionals and with spin–orbit coupling, and its ions at that structure, its Hartree–Fock orbitals and its dipole in small fields, in PySCF, 3 runs (14 to 18 atoms): 653 to 1,768 s each on 8 vCPUs (AMD EPYC).", "search over the ions' shapes, conformers and spins, with the learned potential OrbMol-v2, 5 runs (3 to 18 atoms): 16 to 151 s each on 4 vCPUs (AMD EPYC).", "ωB97X-D3(BJ) relaxations of a cation, with its vibrations, and its single points in four functionals and with spin–orbit coupling, in PySCF, 3 runs (14 to 18 atoms): 431 to 2,531 s each on 8 vCPUs (AMD EPYC).", "ωB97X-D3(BJ) relaxations of an anion, with its vibrations, and its single points in four functionals and with spin–orbit coupling, in PySCF, 3 runs (14 to 18 atoms): 517 to 3,008 s each on 8 vCPUs (Intel Xeon).", "ωB97X-D3(BJ) relaxations of a neutral species, with its vibrations, and its single points in four functionals and with spin–orbit coupling, and its ions at that structure, its Hartree–Fock orbitals and its dipole in small fields, in PySCF, 2 runs (3 to 4 atoms): 36 to 313 s each on 4 vCPUs (AMD EPYC).", "ωB97X-D3(BJ) relaxations of a cation, with its vibrations, and its single points in four functionals and with spin–orbit coupling, in PySCF, 2 runs (3 to 4 atoms): 22 to 169 s each on 4 vCPUs (AMD EPYC).", "ωB97X-D3(BJ) relaxations of an anion, with its vibrations, and its single points in four functionals and with spin–orbit coupling, in PySCF, 2 runs (3 to 4 atoms): 26 to 290 s each on 4 vCPUs (AMD EPYC).", "search over shapes, conformers and spins, with the learned potential OrbMol-v2 (4 atoms): 14 s on 4 vCPUs (AMD EPYC).", "a repeat of two charges' ωB97M-V single points, for the orbital between them, in PySCF (18 atoms): 477 s on 8 vCPUs (AMD EPYC)."]}